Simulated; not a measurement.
{"formula": "ZnMnCl4", "space_group": "P2/m", "property": "relaxed structure and formation energy", "method": {"name": "r²SCAN+U+rVV10 (U = 1.7 eV on Mn)", "program": "dft", "known_error": "On oxides and halides with a U in our tests, it missed measured formation enthalpies by 0.03 eV per atom and volumes by 2% on average. Its competing phases and elements may have used any of our builds. Put on one zero, their energies agreed within 0.13 meV per atom in nine of ten, but about one magnetic run in fifty ended in another state."}, "notes": ["The hull is built from a list of measured and predicted phases of these elements, in the same method. Most of those were relaxed by a learned potential and then loosely by DFT, which in a few left the potential's cell as it was.", "The energies of the metals with a U, and of O₂, F₂ and Cl₂, each have a shift that is fitted to measured formation enthalpies.", "A label such as Cl1 counts that element's sites, in the structure's order.", "The formation energy is relative to hcp Zn, Mn's fitted energy and Cl₂'s fitted energy.", "Our list of phases has no other structure of this formula, so none was compared.", "Its gap is called direct or indirect in the zone of the magnetic cell, which is twice as large as the crystal's primitive cell and folds its bands.", "In our tests on five chlorides and bromides, the gap in r²SCAN with a U was up to 1.5 eV too narrow.", "r²SCAN+U+rVV10 can choose the wrong magnetic order, or give one to a crystal that really has none."], "values": {"formation_energy_eV_per_atom": -1.479, "energy_above_hull_meV_per_atom": 13, "band_gap_eV": 3.85, "gap_is_direct": true, "least_direct_gap_eV": 3.85, "density_g_per_cm3": 3.31, "volume_Å3_per_atom": 21.91, "magnetic_order": "antiferromagnetic", "kind_of_order_is_decided_in_this_method": true, "net_moment_μB_per_formula_unit": 0.0, "dimensions_of_bonding": 2, "is_polar": false, "nearest_neighbours_Å": {"Zn–Cl": 2.46, "Mn–Cl": 2.53}, "neighbours": {"Zn": "6 Cl (2 at 2.46 and 4 at 2.47 Å) [ZnCl₆ octahedron, angles 86 to 94°]", "Mn": "6 Cl (4 at 2.53 and 2 at 2.54 Å) [MnCl₆ octahedron, angles 86 to 94°]", "Cl1": "1 Zn at 2.46 Å and 2 Mn at 2.53 Å", "Cl2": "2 Zn at 2.47 Å and 1 Mn at 2.54 Å"}, "shortest_distances_of_other_pairs_Å": {"Zn–Zn": 3.61, "Mn–Mn": 3.61, "Zn–Mn": 3.62}, "lowest_mixture_of_other_formulas": [{"formula": "MnCl2", "space_group": "R-3m", "share_of_atoms": 0.5, "formation_energy_eV_per_atom": -1.635, "structure_is_from": "the Materials Project"}, {"formula": "ZnCl2", "space_group": "P4_2/nmc", "share_of_atoms": 0.5, "formation_energy_eV_per_atom": -1.349, "structure_is_from": "the Materials Project"}], "energy_above_that_mixture_meV_per_atom": 13}, "structure": {"cell": {"a": 6.266, "b": 3.609, "c": 6.173, "beta": 109.65}, "sites": [["Zn", "1a", 0, 0, 0], ["Mn", "1e", 0.5, 0.5, 0], ["Cl", "2m", 0.2454, 0, 0.7619], ["Cl", "2n", 0.2369, 0.5, 0.2355]], "relaxed_in": "r²SCAN+U+rVV10 (U = 1.7 eV on Mn)", "before_relaxation": {"source": "a calculated one from the Open Quantum Materials Database", "space_group": "P2/m", "cell": {"a": 6.342, "b": 3.595, "c": 6.402, "beta": 112.67}, "sites": [["Zn", "1a", 0, 0, 0], ["Mn", "1e", 0.5, 0.5, 0], ["Cl", "2m", 0.238, 0, 0.7647], ["Cl", "2n", 0.2509, 0.5, 0.2315]]}}, "notes_on_the_results": {"notes": ["DFT reaches this structure both by itself and after a learned potential has taken the relaxation's first steps. No distortion of lower symmetry was looked for, except any that an order of spins or orbitals brings, so the crystal may be unstable against one.", "Through its 6 Cl, Zn shares edges with 2 Zn and 4 Mn. Through its 6 Cl, Mn shares edges with 4 Zn and 2 Mn.", "The strongest bonds, judged by their lengths, form layers, and the shortest contact between those is Cl–Cl at 3.64 Å.", "Occupations of the d shells' natural orbitals, out of 1 for each spin, with U = 1.7 eV on Mn: Mn, majority 1.00 × 5 and minority 0.10 × 2, 0.02 × 3."]}, "run_times": {"relaxation_and_ground_state": ["The learned potential PET-OMat, first guess at the structure, which DFT may not use (6 atoms): 10 s on 4 vCPUs (AMD EPYC).", "r²SCAN+U+rVV10 single point, 14 runs (spin-polarised): from 14 s (6 atoms, 80 k-points, light settings) to 20 s (12 atoms, 40 k-points, light settings) on 4 vCPUs (Intel Xeon), summing to 3.9 min.", "r²SCAN+U+rVV10 single point (24 atoms, 24 k-points, spin-polarised, light settings): 14 s on 16 vCPUs (Intel Xeon).", "r²SCAN+U+rVV10 relaxation, 5 runs (spin-polarised): from 8 s (6 atoms, 80 k-points, 2 steps) to 20 s (12 atoms, 150 k-points, 2 steps) on 16 vCPUs (Intel Xeon), summing to 70 s.", "r²SCAN+U+rVV10 relaxation (6 atoms, 48 k-points, spin-polarised, 5 steps): 22 s on 4 vCPUs (Intel Xeon).", "r²SCAN+U+rVV10 single point with band energies, 2 runs (12 atoms, 150 k-points, spin-polarised): 12 s (bands at 5 k-points) and 18 s (bands at 98 k-points) on 16 vCPUs (Intel Xeon).", "Together these used 48 vCPU-minutes."]}}